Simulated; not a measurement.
{"formula": "MnNiAl2", "space_group": "P4/mmm", "property": "Bader charges", "method": {"name": "r²SCAN, with Bader's analysis of the density", "program": "our DFT code", "known_error": "In our tests on over 100 crystals, our DFT code's and VASP's mean charges of an element differed by 0.01 e in the median, and by about 0.3 e at most, in perchlorates, where our DFT code's match a calculation with all the electrons."}, "notes": ["A Bader charge is not an oxidation state: in a salt it's usually smaller, and in an alloy it also counts how the atoms share the space.", "Our own script averages the atoms' charges, and gives any maximum of the density on a bond between two like atoms of a non-metal or metalloid to those atoms.", "Electrons between the atoms, as in an electride, count as an atom's unless the density has a maximum there.", "The remaining notes are on the crystal's structure and ground state.", "r²SCAN can give a metal moments that are too large, or that the real one lacks, and can choose the wrong order."], "caution": "The crystal's structure or ground state is in some doubt; see the notes after the results.", "values": {"mean_charges_e": {"Mn": -0.91, "Ni": -1.7, "Al": 1.31}, "mean_basin_volumes_Å3": {"Mn": 16.3, "Ni": 18.0, "Al": 8.2}}, "structure": {"cell": {"a": 3.994, "c": 3.186}, "sites": [["Mn", "1a", 0, 0, 0], ["Ni", "1c", 0.5, 0.5, 0], ["Al", "2e", 0, 0.5, 0.5]], "relaxed_in": "r²SCAN", "starting_structure": "a calculated one from the Alexandria database"}, "ground_state": {"method": "r²SCAN", "program": "our DFT code", "energy_above_hull_meV_per_atom": 57, "magnetic_order": "ferromagnetic"}, "notes_on_the_results": {"notes": ["The remaining notes are on the crystal's structure and ground state.", "Another structure of this formula, one from the Materials Project in space group P4/mmm too but with its atoms arranged differently, lies 48 meV per atom below the crystal."]}, "run_times": {"this_property": ["Our DFT code, r²SCAN single point with Bader charges (4 atoms, 4,032 k-points, spin-polarised): 84 s on 4 vCPUs (Intel Xeon)."]}}